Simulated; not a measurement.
{"formula": "Hf2Ni3Cu2", "space_group": "C2/m", "property": "plasma frequency and Fermi velocity", "method": {"name": "r²SCAN", "program": "The DFT code and BoltzTraP2 26.3.1", "known_error": "In our tests on 28 metals, its plasma frequencies missed the measured ones by 13% in the median and were mostly too high, most of all in the magnets Fe and FeSn, at 1.7 and 2.6 times the measured."}, "notes": ["BoltzTraP2 interpolated the bands from 4654 irreducible k-points. The sums over the Fermi surface are at 300 K, without spin–orbit coupling. The plasma frequency is Drude's, unscreened. All electrons are taken to have one mean free path λ, which isn't calculated. Correlations that make electrons heavier are left out."], "structure": {"cell": {"a": 8.569, "b": 3.891, "c": 6.257, "beta": 112.3}, "sites": [["Hf", "4i", 0.3594, 0, 0.2282], ["Ni", "2a", 0, 0, 0], ["Ni", "4i", 0.3543, 0, 0.807], ["Cu", "4i", 0.1232, 0, 0.433]], "relaxed_in": "r²SCAN", "starting_structure": "a calculated one from the Alexandria database"}, "values": {"plasma_frequency_eV": 3.64, "rms_fermi_velocity_1e5_m_per_s": 3.19, "resistivity_times_mean_free_path_1e-16_ohm_m2": 13.0, "lowest_plasma_frequency_eV": 2.81, "highest_plasma_frequency_eV": 4.03, "resistivity_times_mean_free_path_along_best_axis_1e-16_ohm_m2": 10.7, "resistivity_times_mean_free_path_along_worst_axis_1e-16_ohm_m2": 20.9}, "ground_state": {"method": "r²SCAN", "program": "dft", "energy_above_hull_meV_per_atom": 77, "magnetic_order": "none"}, "notes_on_the_results": {"notes": ["The plasma frequency is 4.03 eV at 11° from c, 3.95 along b and 2.81 at 11° from the normal to the bc plane, with a root mean square of 3.64. On their own k-mesh, these sums have 0.68 states per eV and atom at the Fermi level.", "The resistivity times λ is 10.7 × 10⁻¹⁶ Ω m² at 9° from c, 11.2 along b and 20.9 at 9° from the normal to the bc plane, with a harmonic mean of 13.0."]}, "run_times": {"this_property": ["r²SCAN single point with band energies, 11 runs (7 atoms, 480 k-points): from 12 s (bands at 797 k-points) to 28 s (bands at 1,164 k-points) on 16 vCPUs, summing to 3.1 min.", "BoltzTraP2, band interpolation and Boltzmann transport, 3 runs (7 atoms, 6 bands): from 5 s (222 irreducible k-points) to 7 s (1,593 irreducible k-points) on 4 vCPUs (AMD EPYC), summing to 18 s.", "BoltzTraP2, band interpolation and Boltzmann transport (7 atoms, 6 bands, 4,654 irreducible k-points): 66 s on 32 vCPUs (AMD EPYC).", "Together these used 87 vCPU-minutes."]}}